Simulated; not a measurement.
{"step": "CH3C(CH2)(CH3)NH2* → CH3C(CH)(CH3)NH2* + H*", "face": "Mo(110)", "about": "Part of a network of reactions for the thermal atomic layer deposition of Mo on itself. The slab was cut from the crystal at rev-vdW-DF2's lattice (a = 3.149 Å), and is 6.7 Å thick, with its lowest 50% of atoms held. In rev-vdW-DF2's tests of this slab with Cl, CO and an adatom, a finer k-mesh than the energies' moved an energy of adsorption by up to 0.03 eV (1.5%), a wider cell (where the site was the same) by 0.02 eV (0.8%), and more held layers by 0.02 eV (0.9%), where the percentages are of those energies' mean size. ", "method": "Plane-wave PAW DFT in our DFT code. rev-vdW-DF2 made the structures and vibrations, from starts that learned potentials proposed, and r²SCAN+rVV10, optB88-vdW and RPBE are single points on those structures. optB88-vdW is close kin to rev-vdW-DF2, so their agreement shows little, and RPBE has no dispersion, so it binds large fragments too weakly. A star marks what is adsorbed. Each fragment is alone in its cell on a clean face, where a film that grows is crowded and rough. Energies are electronic, with no zero-point energy unless they say so. The slab is Mo64, with its lowest 32 atoms held, in a cell of 1.12 nm² by 25 Å, with a dipole correction. Its k-mesh is 2×2 shifted for structures and 3×3 for energies, which are extrapolated from a Gaussian smearing of 0.2 eV. Each energy had a search for lower electronic states. rev-vdW-DF2's also tested for a magnet, and the other methods have spin only where it found one. Wavenumbers are with the slab held still, so by the reduced mass the stretch of a bond to one of its atoms is too low, by up to about half where that atom is much the lighter. Reactants and products are each at their lowest found, and apart, from runs that aren't among those timed here. Atoms count as bonded within 1.22 times the sum of their covalent radii plus 0.1 Å, and hollows of different stacking aren't told apart.", "search": "The learned potential PET-MAD began 18 scans and 40 guesses with the bonds half made, and refined the lowest, which it also tried at 24 other places. Another learned potential climbed from 32 copies of the lowest tops. DFT tried 3 of the lowest paths, and a lower one may exist. Moves between sites and conformers are taken to be faster than the step. One calculator jumped between all these structures, which is the likely cause of any warning on its trajectory's energy.", "known_errors": ["Against 15 barriers of small molecules on Ru, Rh, Ir and NiAl, derived from measurements (three are those of functionals that match molecular beams, one of them RPBE), the mean absolute error was 0.41 eV (46% of the mean size) in rev-vdW-DF2, 0.50 (55%) in r²SCAN+rVV10, 0.35 (39%) in optB88-vdW and 0.16 (18%) in RPBE. On average rev-vdW-DF2 put the 7 from the gas 0.56 eV (77%) too low, the 5 splittings on the surface 0.29 eV (31%) too low and the 3 recombinations 0.28 eV (22%) too high. In rev-vdW-DF2, 29 differences between them of over 0.2 eV (0.87 on average) were 58% off, and 86% had the right sign. So rev-vdW-DF2 missed our pass mark (0.2 eV and 25%, with differences under 50% off and 85% right in sign). RPBE met it. Trends between faces are barely tested. No measured case had a halogen, a precursor or a large ligand, or was on Mo or a silicide.", "A random 162 steps were searched again on PET-MAD alone, about three times as hard and from another seed. In rev-vdW-DF2 its top was over 0.1 eV lower (about 14% of a typical barrier) in 24, and that much higher in 11. Only 10 of the lower ones were converged saddles that lead to the products, and those were at most 0.5 eV lower.", "As a test of the program alone, VASP made r²SCAN+rVV10 single points on the same structures for 1099 steps of smaller fragments without spin. Its barriers differed from our DFT code's by a mean 0.004 eV (0.6% of their mean size), and by at most 0.03."], "outcome": "The top is a saddle that was converged on DFT's forces, with a negative curvature along its mode. DFT relaxations from its two sides gave the structures before and after it. Those could stop at 0.05 eV/Å, so either may be a shelf and no true minimum.", "top_above_the_reactants_eV": {"rev-vdW-DF2": 0.45, "r²SCAN+rVV10": 0.45, "optB88-vdW": 0.53, "RPBE": 0.59, "range": "0.14 eV, 28% of their mean size (0.08 eV without RPBE)"}, "reaction_energy_eV": {"rev-vdW-DF2": -0.63, "r²SCAN+rVV10": -0.71, "optB88-vdW": -0.58, "RPBE": -0.49, "range": "0.22 eV, 37% of their mean size (0.13 eV without RPBE)", "signs": "agree"}, "rates": {"about": "By transition-state theory, at kT/h over the highest in free energy of the top and the two sides, with no tunnelling, diffusion or count of equivalent paths. Where two fragments meet, a constant is per site, and is to be multiplied by both coverages. The adsorbate's atoms vibrate harmonically on a rigid slab, with imaginary modes and those under 50 cm⁻¹ raised to that, which understates the entropy of what is loosely bound.", "°C": [200, 300, 400], "forward": {"rev-vdW-DF2_zero_point_change_to_the_top_eV": -0.16, "rev-vdW-DF2_prefactor_over_the_top_at_300_°C_per_s": "6.8e+12", "log10_rate_constant_per_s": {"rev-vdW-DF2": [9.7, 10.3, 10.7], "r²SCAN+rVV10": [9.6, 10.3, 10.7], "optB88-vdW": [8.9, 9.6, 10.1], "RPBE": [8.2, 9.0, 9.7], "range": [1.5, 1.3, 1.0], "range_without_RPBE": [0.8, 0.7, 0.6]}}, "backward": {"rev-vdW-DF2_zero_point_change_to_the_top_eV": -0.01, "rev-vdW-DF2_prefactor_over_the_top_at_300_°C_per_s": "1.1e+13", "log10_rate_constant_per_s": {"rev-vdW-DF2": [1.6, 3.6, 5.1], "r²SCAN+rVV10": [0.8, 3.0, 4.5], "optB88-vdW": [1.4, 3.5, 4.9], "RPBE": [1.6, 3.7, 5.1], "range": [0.8, 0.7, 0.6], "range_without_RPBE": [0.8, 0.6, 0.6]}}}, "in_rev-vdW-DF2": {"apart": {"CH3C(CH2)(CH3)NH2*": "C to 2 Mo; H to 1 Mo; N to 1 Mo", "CH3C(CH)(CH3)NH2*": "C to 3 Mo; H to 1 Mo; N to 1 Mo", "H*": "H to 3 Mo"}, "along_the_path": {"before": {"eV_against_the_top_on_the_structures_mesh": -0.27, "parting_C1–H3_Å": 1.17, "bonded": "C to 3 Mo; H to 1 Mo; N to 1 Mo"}, "top": {"eV_against_the_top_on_the_structures_mesh": 0.0, "parting_C1–H3_Å": 1.52, "bonded": "C to 3 Mo; H to 1 Mo (×2); N to 1 Mo"}, "after": {"eV_against_the_top_on_the_structures_mesh": -1.07, "parting_C1–H3_Å": 3.19, "bonded": "C to 3 Mo; H to 1 Mo; H to 3 Mo; N to 1 Mo"}}, "at_the_top": {"bonds_to_the_slab_Å": {"C1–Mo(s)": [2.26, 2.32, 2.34], "H2–Mo(s)": [2.09], "H3–Mo(s)": [1.8], "N13–Mo(s)": [2.29]}, "own_bonds_Å": {"C1–H2": 1.15, "C1–C4": 1.55, "C4–C5": 1.53, "C4–C9": 1.54, "C4–N13": 1.52}, "bader_charge_e": -0.69, "bader_charges_e": {"C1": -0.59, "C4": 0.33, "C5": 0.0, "C9": 0.01, "N13": -1.03}, "work_function_eV": {"clean": 4.84, "with_it": 3.81}, "d_band_centre_of_the_bonded_atoms_when_clean_eV": -0.21, "largest_move_of_a_slab_atom_Å": 0.19, "wavenumbers_cm-1": "1042i 66 92 117 163 225 244 254 308 348 393 419 490 510 527 574 754 872 907 920 946 981 1009 1042 1124 1172 1256 1290 1346 1368 1418 1425 1443 1447 1555 1685 2432 2902 2930 2972 3002 3010 3015 3313 3386", "structure_Å": "C1 0.00 0.00 1.59; H2 0.93 -0.53 2.01; H3 -0.65 -1.37 1.57; C4 -0.62 0.68 2.83; C5 0.34 1.72 3.43; H6 1.31 1.25 3.65; H7 0.52 2.55 2.72; H8 -0.08 2.14 4.36; C9 -1.00 -0.35 3.91; H10 -0.11 -0.90 4.23; H11 -1.44 0.15 4.78; H12 -1.72 -1.08 3.51; N13 -1.88 1.40 2.38; H14 -1.96 2.30 2.86; H15 -2.71 0.85 2.66; Mo(s) -1.38 -0.84 0.01; Mo(s) 1.48 -0.87 0.03; Mo(s) 0.45 1.68 0.03; Mo(s) -2.33 1.78 0.17"}}, "run_times": ["a search for a fragment's poses with the learned potential PET-MAD (79 atoms): 460 s on 16 vCPUs (AMD EPYC).", "a search for a step's saddles with the learned potential PET-MAD (79 atoms): 388 s on 16 vCPUs (AMD EPYC).", "rev-vdW-DF2 search for a saddle and its ends in our DFT code, with the learned potential PET-MAD choosing the steps (79 atoms): 897 s on 16 vCPUs (AMD EPYC).", "rev-vdW-DF2 relaxation of a slab in our DFT code (64 atoms): 29 s on 16 vCPUs (AMD EPYC).", "rev-vdW-DF2 single point on a slab in our DFT code, with a search for lower electronic states, 3 runs (64 to 79 atoms): 20 to 447 s each on 16 vCPUs (AMD EPYC).", "r²SCAN+rVV10 single point on a slab in our DFT code, with a search for lower electronic states, 2 runs (64 to 79 atoms): 166 to 218 s each on 16 vCPUs (AMD EPYC).", "optB88-vdW single point on a slab in our DFT code, with a search for lower electronic states, 2 runs (64 to 79 atoms): 41 to 66 s each on 16 vCPUs (AMD EPYC).", "RPBE single point on a slab in our DFT code, with a search for lower electronic states, 2 runs (64 to 79 atoms): 45 to 50 s each on 16 vCPUs (AMD EPYC).", "searches for saddles and their ends with a learned potential, and not DFT (79 atoms): 17 s on one shared H100.", "rev-vdW-DF2 force constants of an adsorbate by finite differences in our DFT code, 3 runs (79 atoms): 540 to 554 s each on 16 vCPUs (AMD EPYC)."]}